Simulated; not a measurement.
{"formula": "CaY3Mn4O12", "space_group": "Pm", "property": "plasma frequency and Fermi velocity", "method": {"name": "r²SCAN+U (U = 1.7 eV on Mn)", "program": "The DFT code and BoltzTraP2 26.3.1", "known_error": "In our tests on 28 metals, its plasma frequencies missed the measured ones by 13% in the median and were mostly too high, most of all in the magnets Fe and FeSn, at 1.7 and 2.6 times the measured."}, "notes": ["BoltzTraP2 interpolated the bands from 707 irreducible k-points. The sums over the Fermi surface are at 300 K, without spin–orbit coupling. The plasma frequency is Drude's, unscreened. All electrons are taken to have one mean free path λ, which isn't calculated. Correlations that make electrons heavier are left out.", "These figures depend on the U, and this method can leave a real Mott insulator metallic.", "These are the figures of the magnetic order that is given, and can change much with that order.", "The remaining notes are on the crystal's structure and ground state.", "r²SCAN+U can choose the wrong magnetic order, or give one to a crystal that really has none."], "caution": "The crystal's structure or ground state is in some doubt; see the notes after the results.", "structure": {"cell": {"a": 5.276, "b": 7.477, "c": 5.611, "beta": 90.96}, "sites": [["Ca", "1a", 0.0016, 0, 0.0038], ["Y", "1a", 0.4719, 0, 0.5115], ["Y", "1b", 0.504, 0.5, 0.3708], ["Y", "1b", 0.9689, 0.5, 0.869], ["Mn", "2c", 0.4842, 0.2482, 0.9425], ["Mn", "2c", 0.9897, 0.2487, 0.4385], ["O", "1a", 0.577, 0, 0.9079], ["O", "1a", 0.8847, 0, 0.4125], ["O", "1b", 0.0901, 0.5, 0.4721], ["O", "1b", 0.3835, 0.5, 0.9726], ["O", "2c", 0.1892, 0.204, 0.7393], ["O", "2c", 0.289, 0.2043, 0.2601], ["O", "2c", 0.6969, 0.3028, 0.6297], ["O", "2c", 0.7862, 0.3066, 0.1388]], "relaxed_in": "r²SCAN+U (U = 1.7 eV on Mn)", "starting_structure": "a guess, made by putting other elements into another crystal's structure, and relaxing or resizing it with learned potentials"}, "values": {"plasma_frequency_eV": 1.59, "rms_fermi_velocity_1e5_m_per_s": 4.01, "resistivity_times_mean_free_path_1e-16_ohm_m2": 81.2, "lowest_plasma_frequency_eV": 1.03, "highest_plasma_frequency_eV": 1.92, "resistivity_times_mean_free_path_along_best_axis_1e-16_ohm_m2": 58.2, "resistivity_times_mean_free_path_along_worst_axis_1e-16_ohm_m2": 167, "spin_polarisation_of_current_percent": 100}, "ground_state": {"method": "r²SCAN+U", "program": "dft", "energy_above_hull_meV_per_atom": 2, "magnetic_order": "ferromagnetic", "kind_of_order_is_decided_in_this_method": false}, "notes_on_the_results": {"notes": ["The plasma frequency is 1.92 eV along b, 1.69 at 6° from [101] and 1.03 at 10° from [10−1], with a root mean square of 1.59.", "The resistivity times λ is 58.2 × 10⁻¹⁶ Ω m² along b, 72.6 at 6° from [101] and 167 at 10° from [10−1], with a harmonic mean of 81.2.", "The mean plasma frequency is 1.59 eV for the majority spin and 0.00 eV for the minority spin, which add in squares. In these sums the two spins have 0.07 and 0.00 states per eV and atom. With one relaxation time, the current's spin polarisation is 100%, in favour of the majority spin.", "The remaining notes are on the crystal's structure and ground state.", "The ground state's Fermi level lies about 1.4 eV above a gap of about 0.5 eV, with 3 electrons between them for every 20 atoms.", "The crystal comes out as a metal with its U, which suits insulators: a U favours moments, and an order of charges or orbitals that would open a gap can be missed."]}, "run_times": {"this_property": ["r²SCAN+U single point with band energies, 6 runs (20 atoms, 400 k-points, spin-polarised): from 89 s (bands at 108 k-points) to 3.2 min (bands at 320 k-points) on 16 vCPUs (AMD EPYC), summing to 13 min.", "BoltzTraP2, band interpolation and Boltzmann transport, 3 runs (20 atoms, 5 bands): from 3 s (108 irreducible k-points) to 4 s (707 irreducible k-points) on 4 vCPUs (AMD EPYC), summing to 10 s.", "Together these used 3.6 vCPU-hours."]}}